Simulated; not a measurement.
{"formula": "YAg2", "space_group": "I4/mmm", "property": "surface energy and work function", "of": {"face": "(1 0 1)", "termination": "Ag, with Y at 1.13 Å beneath it as cut"}, "method": {"name": "r²SCAN on a slab", "program": "dft", "known_error": "In our r²SCAN tests, work functions were 0.2 eV too low on average and up to 0.7 (37 faces of 16 crystals), and five elements' mean surface energies within 21% of measurement; compounds' are untested."}, "notes": ["The surface stress is rough: in our test on one face of a metal, it went from 0.8 to 1.9 N/m with the mesh and the thickness.", "The slab is bare and stoichiometric. A learned potential (PET-OMat) chose its cut and starting positions, from which r²SCAN relaxed it. A reconstruction may have been missed, and no other thickness was tried."], "caution": "The crystal's structure or ground state is in some doubt; see the notes after the results.", "values": {"surface_energy_J_per_m2": 1.38, "work_function_eV": 4.1, "tensile_surface_stress_averaged_over_directions_N_per_m": 0.0, "outer_atoms_move_out_from_slab_middle_A": {"Ag": -0.21}}, "structure": {"cell": {"a": 3.715, "c": 9.226}, "sites": [["Y", "2a", 0, 0, 0], ["Ag", "4e", 0, 0, 0.3291]], "relaxed_in": "r²SCAN", "starting_structure": "a calculated one from the Materials Project", "slab": {"atoms": 15, "thickness_A": 17.2, "surface_cell": {"a": 3.72, "b": 5.31, "gamma": 110.5}}}, "ground_state": {"method": "r²SCAN", "program": "dft", "energy_above_hull_meV_per_atom": 0, "magnetic_order": "none"}, "notes_on_the_results": {"notes": ["The cut breaks 21.6 Y–Ag (3.06 Å) and 16.2 Ag–Ag (3.01 to 3.15 Å) bonds per nm², for the two new faces together.", "Another cut of this face gives 1.39 J/m², as the mean of its two sides.", "Another cut of this face gives 1.37 J/m², as the mean of its two sides.", "The remaining notes are on the crystal's structure and ground state.", "Learned potentials relaxed some other structures of this formula and put them higher, and DFT didn't calculate them, so one may still be lower."]}, "run_times": {"this_property": ["The learned potential PET-OMat, first guess at the structure, which DFT may not use (3 atoms): 7 s on 4 vCPUs (AMD EPYC).", "The learned potential PET-OMat, screening and relaxations of candidate slabs, 3 runs (at most 112 atoms): from 17 s (1 face) to 56 s (12 faces) on 16 vCPUs, summing to 99 s.", "r²SCAN relaxation in a fixed cell, 2 runs (cell with vacuum, 4 steps): 34 s (9 atoms, 100 k-points) and 63 s (18 atoms, 49 k-points) on 4 vCPUs (AMD EPYC).", "r²SCAN relaxation in a fixed cell, 3 runs (cell with vacuum, 4 steps): from 19 s (15 atoms, 100 k-points) to 1.8 min (30 atoms, 40 k-points) on 16 vCPUs (AMD EPYC), summing to 2.6 min.", "r²SCAN single point, 4 runs (cell with vacuum): from 22 s (18 atoms, 121 k-points) to 1.9 min (30 atoms, 90 k-points) on 16 vCPUs, summing to 3.4 min.", "r²SCAN single point, 5 runs: from 6 s (3 atoms, 15×15×15 k-mesh) to 54 s (6 atoms, 1,710 k-points) on 4 vCPUs (AMD EPYC), summing to 2.2 min.", "Together these used 2.3 vCPU-hours.", "These runs were for 5 cuts of its faces together."]}}